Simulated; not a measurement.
{"formula": "Al4B6O15", "space_group": "R3", "property": "point defect", "of": {"defect": "interstitial B"}, "method": {"name": "r²SCAN supercell at one k-point, searched from several starting structures in PBEsol, relaxed in VASP, given its energies by single points in our DFT code, corrected for its size, and set against HSE06's band edges", "program": "VASP 6.6.1 for the supercells' structures, with our DFT code for their energies, our DFT code for the band edges and the permittivity, and pydefect 0.10.1 for the correction", "known_error": "This sort of defect wasn't checked systematically, but donors' levels deeper than 0.1 eV were 0.4 eV from measured ones on average, and anion vacancies' 0.6 eV; formation energies were 0.5 eV off for Schottky and Frenkel pairs, nearly all in halides, and a like calculation of neutral oxygen vacancies was 0.8 eV off. All those tests but the oxygen vacancies' had VASP's energies for the supercells, and not our DFT code's. The cells weren't relaxed again in our DFT code, which would usually change the energies only slightly. A capture's relaxation and emission peak are more sensitive to that."}, "notes": ["The remaining notes are on the crystal's structure and ground state.", "The gap in r²SCAN is typically 20 to 30% too narrow, by our tests."], "structure": {"cell": {"a": 11.44, "c": 6.48}, "sites": [["Al", "3a", 0, 0, 0], ["Al", "9b", 0.0243, 0.7675, 0.0578], ["B", "9b", 0.185, 0.0422, 0.3136], ["B", "9b", 0.1968, 0.1356, 0.6579], ["O", "9b", 0.0578, 0.155, 0.1805], ["O", "9b", 0.0702, 0.6844, 0.2594], ["O", "9b", 0.1549, 0.1176, 0.8594], ["O", "9b", 0.1622, 0.0274, 0.5254], ["O", "9b", 0.1748, 0.7979, 0.8999]], "relaxed_in": "r²SCAN", "starting_structure": "a calculated one from the Materials Project"}, "values": {"host_band_gap_eV": 7.76, "stable_charges": [3, 1, 0, -1, -2, -3], "further_charges_may_be_stable": true, "transition_levels": [{"charges": "+3/+1", "above_valence_band_eV": 2.76, "below_conduction_band_eV": 5.0}, {"charges": "+1/0", "above_valence_band_eV": 3.86, "below_conduction_band_eV": 3.9}, {"charges": "0/-1", "above_valence_band_eV": 4.72, "below_conduction_band_eV": 3.04}, {"charges": "-1/-2", "above_valence_band_eV": 6.97, "below_conduction_band_eV": 0.79}, {"charges": "-2/-3", "above_valence_band_eV": 7.21, "below_conduction_band_eV": 0.55}], "formation_energy_with_fermi_level_at_valence_band_top_eV": {"+3": -5.67, "+1": -0.16, "0": 3.7, "-1": 8.42, "-2": 15.39, "-3": 22.6}, "formation_energy_with_fermi_level_in_mid_gap_eV": 3.7, "growth_for_these_energies": {"favours_the_defect": "most", "chemical_potentials_from_elements_at_0_K_eV": {"B": -0.18}, "in_equilibrium_with": ["solid B₆O from the Materials Project", "solid Al₈O₅(BO₄)(BO₃)₃"]}, "opposite_growth": {"chemical_potentials_from_elements_at_0_K_eV": {"B": -4.77}, "in_equilibrium_with": ["O₂ gas at 1000 K and 1 bar", "solid Al₈O₅(BO₄)(BO₃)₃"], "adds_to_formation_energy_eV": 4.59}, "unpaired_electrons": {"+3": 0, "+1": 0, "0": 1, "-1": 0, "-2": 1, "-3": 0}, "capture_of_a_carrier": {"charge_before": 1, "captures": "electron", "zero_phonon_line_eV": 3.9, "relaxation_energy_eV": 1.47, "mean_phonon_energy_meV": 145, "huang_rhys_factor": null, "classical_barrier_to_nonradiative_capture_eV": null, "emission_peak_if_radiative_eV": 2.43, "emission_width_at_300_K_eV": 1.09}}, "ground_state": {"method": "r²SCAN", "program": "our DFT code", "energy_above_hull_meV_per_atom": 0, "magnetic_order": "none"}, "notes_on_the_results": {"notes": ["Charges from +3 to −3 were calculated, in a supercell of 100 atoms whose images lie 10.9 Å apart. There, at one mean-value k-point, away from Γ, VASP relaxed about 47 defect structures with PBEsol, and then, with r²SCAN, the best at each charge that the defect held. A relaxation stops, often at its first step in the second functional, once it is predicted to gain under 4 meV more in the first or 8 meV in the second, and that gain is counted. One that runs out of steps may have up to 50 meV left. The size correction (after Kumagai and Oba) uses a static permittivity of 5.2 to 6.0 by axis.", "Aligned by the mean electrostatic potential, HSE06's valence-band top lies 0.90 eV below r²SCAN's, and its conduction-band bottom 0.27 eV above r²SCAN's, whose gap is 6.59 eV with the supercell's settings. Unless it is said below, a deep level stays put while those edges move, so its depth changes by that edge's shift.", "The formation energies and levels are from single points in our DFT code with r²SCAN, at the same k-point, on the structures that VASP relaxed: the perfect cell's and the defect's at charges of +3, +2, +1, 0, −1, −2 and −3. The elements' energies are our DFT code's too, as the chemical potentials are. The structures, the spins, the orbitals that decide which states count and the relaxation that follows a capture are VASP's. So are r²SCAN's own gap and band edges above, and the energy by which the perfect crystal traps a carrier, which therefore compares only roughly with the energies here.", "The level (+3/+1) takes more than one electron at once (negative U), and there the charge +2 lies 1.06 eV higher.", "At a charge of +3, it has 3 O at 1.39 Å, and one Al atom has moved 2.1 Å away from it. At a charge of +1, it has 1 O at 1.24 Å, and one O atom has moved 1.3 Å off its site. At a charge of 0, with one unpaired electron and 61% of the atoms' spin on one B, it has 1 O at 1.33 Å, and one O atom has moved 1.3 Å off its site. At a charge of −1, it has 1 O at 1.42 Å and 1 B at 1.66 Å, and one O atom has moved 1.1 Å off its site. At a charge of −2, with one unpaired electron and 50% of the atoms' spin on one B, it has 1 O at 1.57 Å and 2 B at 1.63 to 1.84 Å, and one O atom has moved 1.9 Å off its site.", "From its element at 0 K, whatever else that would form, it costs 0.19 eV less.", "At a charge of +1 the defect can capture an electron from the conduction-band bottom, which frees 3.90 eV. The atoms then move, and give 1.47 eV to phonons, so the emission peaks at 2.43 eV. Of that relaxation, 0.43 eV is the correction for the cell's size, mostly for the ions' polarisation beyond it. The motion and its forces are only those within the cell. By the forces that set off that motion, the phonons' mean energy is 145 meV. That makes the band 1.09 eV wide at half its height in the cold, and 1.09 eV at 300 K. The classical barrier to capture and the Huang–Rhys factor are too sensitive to the small forces that were left on the initial structure to be given. Any error in HSE06's gap passes into these energies. Stiff modes rule the phonons' mean energy, so a Huang–Rhys factor made from it would be a lower bound. The electron is taken from its band's edge, though by this method it first traps itself in this crystal, by 1.02 eV, which would lower the zero-phonon line by as much. In our tests in GaN, this method's emission peaks were 0.15 to 0.9 eV too low.", "Where this defect's charge is +3 or +2, an atom has left its site, or a carrier lies some way off, so the defect has no clear centre. The size correction's point charge is then put at whichever of several places, among the defect's parts, makes the correction largest. One point charge describes so extended a defect only roughly, so those energies and their levels are less sure.", "With the Fermi level at the valence-band top, the formation energy is −1.86 eV at a charge of +2. By these runs that charge is never stable.", "O₂ is taken as no richer than at 1000 K and 1 bar, and all else is at 0 K. With the Fermi level less than 1.89 eV above the valence-band top, or less than 0.23 eV below the conduction-band bottom, its energy is below zero, so it would form until it had pushed the Fermi level back.", "The size correction reaches 3.3 eV, so the energy at a charge of +3 and −3 is less sure. By this method, the last electron at a charge of −2 and −3 is bound hardly more deeply, if at all, than one that traps itself in the perfect crystal, which gains 1.02 eV with its self-interaction avoided. So it may belong or pass to the host, and those charges may not be stable. Its structure at a charge of −3 isn't described here, and may differ by bonds that are broken or made. Each charge's spin was chosen at a k-point that splits degenerate levels, and in PBEsol unless another came close there, so a higher one may be the true one. Only its likeliest places were calculated, so a lower one may have been missed. At a charge of +3 it has pushed one Al so far that it may have taken that atom's site, and left that atom as the interstitial. The two may then cost less apart. Only the nearest neighbours are listed, so longer bonds may be left out. HSE06 often makes so wide a gap too narrow, by a few tenths of an eV or, in the widest, by over 2 eV, so levels may lie further from one edge or both than is given, and one just inside the true gap may be missed. The edges' error also passes into the formation energies of charged states, and of those with a shallow or localised carrier.", "The search started with this B in the crystal's open spaces, in a bond, and sharing a site with an atom of each element, though the outermost charges may have begun only in the open spaces. Where that left a charge with several likely forms, r²SCAN relaxed each, and chose among them. A lower form that none of the starts leads to isn't ruled out."]}, "run_times": {"this_property": ["Our DFT code, r²SCAN single point, 9 runs: from 15 s (25 atoms, 54 k-points) to 76 s (100 atoms, 1 k-point) on 4 vCPUs, summing to 4.7 min.", "Our DFT code, HSE06 single point (25 atoms, 3×3×3 k-mesh): 25 s on 16 vCPUs (AMD EPYC).", "Our DFT code, r²SCAN single point with band energies (25 atoms, 80 k-points, bands at 4 k-points): 16 s on 4 vCPUs (AMD EPYC).", "Our DFT code, r²SCAN DFPT Γ-point phonons, permittivity and Born charges with their ground state (25 atoms, 54 k-points, further k-points of its own for the field's response): 46 s on 16 vCPUs (AMD EPYC).", "pydefect, finite-size charge corrections, 60 runs: 2 to 5 s each on 4 vCPUs, summing to 3.0 min.", "Its runs, timed or not, include those on the perfect crystal, and any on an element, but not those behind its hull of competing phases."]}}